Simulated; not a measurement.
{"formula": "BaSrNi4Ge2", "space_group": "P-6m2", "property": "surface energy and work function", "of": {"face": "(1 0 -1 0)", "terminations": ["half a plane of BaNi2, with SrNi2 at 1.19 Å beneath it as cut", "half a plane of BaNi2, with 2 Ge at 1.19 Å beneath it as cut"]}, "method": {"name": "r²SCAN on a slab", "program": "dft", "known_error": "In our r²SCAN tests, work functions were 0.2 eV too low on average and up to 0.7 (37 faces of 16 crystals), and five elements' mean surface energies within 21% of measurement; compounds' are untested."}, "notes": ["The slab has no spin, so any moment that Ni would take up at the face is left out.", "The surface stress is rough: in our test on one face of a metal, it went from 0.8 to 1.9 N/m with the mesh and the thickness.", "The cut leaves half of one plane on each side, and a face that ends in a whole plane can have very different values.", "The cut breaks 11.3 Ni–Ge (2.40 Å), 6.8 Ba–Ge (3.67 Å), 6.8 Ba–Ni (3.41 Å), 6.8 Ni–Ni (2.46 Å), 6.8 Sr–Ni (3.30 Å) and 4.5 Sr–Ge (3.53 Å) bonds per nm², for the two new faces together.", "The slab's two sides differ, so its energy and stress are their means, and any pair of numbers is in the order of the terminations.", "The slab is bare and stoichiometric. A learned potential (PET-OMat) chose its cut and starting positions, from which r²SCAN relaxed it, with its middle held. A reconstruction may have been missed, and no other thickness was tried."], "caution": "Some of these results are doubtful; see the notes after them.", "values": {"mean_surface_energy_J_per_m2": 1.28, "work_function_eV": [2.85, 2.9], "mean_tensile_surface_stress_averaged_over_directions_N_per_m": 0.7, "outer_atoms_move_out_from_slab_middle_A": [{"Ba": 0.27, "Ni": -0.22}, {"Ni": -0.26, "Ba": 0.23}]}, "structure": {"cell": {"a": 4.112, "c": 10.798}, "sites": [["Ba", "1a", 0, 0, 0], ["Sr", "1d", "1/3", "2/3", 0.5], ["Ni", "2g", 0, 0, 0.2881], ["Ni", "2h", "1/3", "2/3", 0.2267], ["Ge", "2i", "2/3", "1/3", 0.2587]], "relaxed_in": "r²SCAN", "starting_structure": "a calculated one from the Open Quantum Materials Database", "slab": {"atoms": 48, "thickness_A": 10.7, "surface_cell": {"a": 8.22, "b": 11.55, "gamma": 69.2}}}, "ground_state": {"method": "r²SCAN", "program": "dft", "energy_above_hull_meV_per_atom": 21, "magnetic_order": "none"}, "notes_on_the_results": {"notes": ["Those differ slightly, which adds to the error of any difference between the runs, and can by itself fail a check.", "Another cut of this face gives 1.29 J/m², as the mean of its two sides.", "Another cut of this face gives 1.28 J/m², as the mean of its two sides."]}, "run_times": {"this_property": ["The learned potential PET-OMat, first guess at the structure, which DFT may not use (8 atoms): 10 s on 4 vCPUs (AMD EPYC).", "The learned potential PET-OMat, screening and relaxations of candidate slabs, 3 runs (at most 112 atoms): from 57 s (1 face) to 3.8 min (13 faces) on 16 vCPUs (AMD EPYC), summing to 5.7 min.", "r²SCAN relaxation in a fixed cell, 6 runs (cell with vacuum): from 37 s (16 atoms, 54 k-points, 5 steps) to 9.2 min (64 atoms, 20 k-points, 6 steps) on 16 vCPUs (Intel Xeon), summing to 22 min.", "r²SCAN single point (16 atoms, 112 k-points, cell with vacuum): 1.8 min on 16 vCPUs (Intel Xeon).", "r²SCAN single point, 9 runs: from 51 s (24 atoms, 84 k-points, cell with vacuum) to 8.8 min (64 atoms, 35 k-points, cell with vacuum) on 16 vCPUs (Intel Xeon), summing to 27 min.", "r²SCAN single point, 2 runs (8 atoms): 3.3 min (1,596 k-points) and 4.9 min (1,400 k-points) on 4 vCPUs (Intel Xeon).", "Together these used 16 vCPU-hours.", "These runs were for 6 cuts of its faces together."]}}